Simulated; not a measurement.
{"material": "amorphous Y₀.₈Al₀.₂O₁.₅ on GaN", "family": "amorphous insulators on GaN and silicon carbide", "design": {"channel": "GaN", "host": "Y", "guest": "Al", "share": 0.2, "nitrogen": 0}, "what": "one periodic stack of amorphous Y₀.₈Al₀.₂O₁.₅ and GaN(0001), with two interfaces", "formula": "Al9Ga120Y35H18N120O75", "method": "Quenched from the melt with the learned potential PET-MAD, and partly relaxed in r²SCAN with the channel's inner planes held. The barriers use this stack's line-up, HSE06 edges for the channel, and dielectric-dependent PBE0 edges for the vibrating glass. The channel is two mirrored halves, whose backs are capped with hydrogen and face each other across a gap.", "check_against_measurements": {"summary": "Barriers for holes were compared with 18 photoemission values from three groups, mostly of simple oxides on GaN. A change of insulator within one group's values was 0.63 eV off, against 1.03 eV for predicting no change, but among the metal oxides alone it was hardly better than predicting no change. Barriers for electrons failed the same check (1.6 eV off, no better than no change), and oxynitrides, the interface's own dipole and the other properties are unchecked.", "properties": {"barrier for holes": {"bar": "missed, with an error in a change of 0.63 eV, where 0.5 was allowed and predicting no change gives 1.03", "least_change_taken_as_resolved": "0.65 eV"}}, "failed": {"barrier for electrons": "an error in a change of 1.63 eV, against a bar of 0.50 and 1.60 for predicting no change"}}, "known_limit": "Against 12 measured cases on GaN and SiC, ten of this method's conduction edges were within about 0.8 eV, as often high as low. MgO's was about 3 eV too low, and that of an oxide of Al and Ti 1.5 eV too high. So a change in the barrier for electrons between insulators was no better than predicting none.", "caveats": ["By our own rule, a cell is partly crystallised if its cations' strongest Bragg peak is over half a perfect crystal's. Glassy ones have 0.15 to 0.4 of it, and some lie between.", "The hybrid's gaps of these glasses can miss those of real films by about 2 eV either way. Silica's is 9.9 eV against a measured 8.9 (Afanas'ev and Stesmans, 2000), and MgO's barriers on GaN are 2.3 eV for holes and 0.1 for electrons, against a measured 1.2 and 2.8 (Supardan and colleagues, 2019)."], "quench_ps": 13.8, "partly_crystallised": false, "strongest_bragg_peak_of_the_cations": 0.238, "barriers_ev": {"electrons": 2.566, "holes": 0.371}, "r2scan_gap_at_one_k_point_ev": 1.683, "largest_force_left_ev_angstrom": 0.08, "structure_from_learned_potential": {"lattice_angstrom": [[9.567, 5.524, 0.0], [-9.567, 5.524, 0.0], [0.0, 0.0, 47.824]], "sites_fractional": [["Ga", 0.0003, 0.504, 0.5795], ["Ga", 0.1679, 0.84, 0.5879], ["Ga", 0.9977, 0.0066, 0.5849], ["Ga", 0.1683, 0.3409, 0.588], ["Ga", 0.3353, 0.6675, 0.5888], ["Ga", 0.3336, 0.171, 0.5865], ["Ga", 0.4962, 0.5001, 0.588], ["Ga", 0.6603, 0.8403, 0.5855], ["Ga", 0.4971, 0.0069, 0.5849], ["Ga", 0.6681, 0.3405, 0.5855], ["Ga", 0.8297, 0.6798, 0.5882], ["Ga", 0.8288, 0.1762, 0.5887], ["N", 0.1697, 0.6715, 0.5745], ["N", 0.3292, 0.0033, 0.5725], ["N", 0.167, 0.1732, 0.5738], ["N", 0.3334, 0.5038, 0.5735], ["N", 0.4942, 0.8361, 0.5727], ["N", 0.5002, 0.3379, 0.5725], ["N", 0.6613, 0.6706, 0.5742], ["N", 0.8282, 0.0078, 0.5732], ["N", 0.6657, 0.1732, 0.5728], ["N", 0.8359, 0.5127, 0.574], ["N", 0.9995, 0.8379, 0.5736], ["N", 0.9992, 0.3363, 0.5728], ["Ga", 0.1698, 0.6695, 0.5322], ["Ga", 0.3327, 0.0007, 0.5322], ["Ga", 0.1674, 0.1679, 0.5326], ["Ga", 0.3336, 0.5005, 0.5328], ["Ga", 0.4991, 0.8332, 0.5322], ["Ga", 0.4994, 0.3338, 0.5322], ["Ga", 0.6654, 0.6666, 0.5328], ["Ga", 0.8322, 0.0012, 0.5324], ["Ga", 0.6671, 0.1672, 0.5322], ["Ga", 0.832, 0.5018, 0.5318], ["Ga", 0.0001, 0.8336, 0.5327], ["Ga", 1.0, 0.3314, 0.5318], ["N", 0.0, 0.5, 0.519], ["N", 0.1667, 0.8333, 0.519], ["N", 0.0, 0.0, 0.519], ["N", 0.1667, 0.3333, 0.519], ["N", 0.3333, 0.6667, 0.519], ["N", 0.3333, 0.1667, 0.519], ["N", 0.5, 0.5, 0.519], ["N", 0.6667, 0.8333, 0.519], ["N", 0.5, 0.0, 0.519], ["N", 0.6667, 0.3333, 0.519], ["N", 0.8333, 0.6667, 0.519], ["N", 0.8333, 0.1667, 0.519], ["Ga", 0.0, 0.5, 0.4781], ["Ga", 0.1667, 0.8333, 0.4781], ["Ga", 0.0, 0.0, 0.4781], ["Ga", 0.1667, 0.3333, 0.4781], ["Ga", 0.3333, 0.6667, 0.4781], ["Ga", 0.3333, 0.1667, 0.4781], ["Ga", 0.5, 0.5, 0.4781], ["Ga", 0.6667, 0.8333, 0.4781], ["Ga", 0.5, 0.0, 0.4781], ["Ga", 0.6667, 0.3333, 0.4781], ["Ga", 0.8333, 0.6667, 0.4781], ["Ga", 0.8333, 0.1667, 0.4781], ["N", 0.1667, 0.6667, 0.4647], ["N", 0.3333, 1.0, 0.4647], ["N", 0.1667, 0.1667, 0.4647], ["N", 0.3333, 0.5, 0.4647], ["N", 0.5, 0.8333, 0.4647], ["N", 0.5, 0.3333, 0.4647], ["N", 0.6667, 0.6667, 0.4647], ["N", 0.8333, 1.0, 0.4647], ["N", 0.6667, 0.1667, 0.4647], ["N", 0.8333, 0.5, 0.4647], ["N", 0.0, 0.8333, 0.4647], ["N", 1.0, 0.3333, 0.4647], ["Ga", 0.1667, 0.6667, 0.4238], ["Ga", 0.3333, 1.0, 0.4238], ["Ga", 0.1667, 0.1667, 0.4238], ["Ga", 0.3333, 0.5, 0.4238], ["Ga", 0.5, 0.8333, 0.4238], ["Ga", 0.5, 0.3333, 0.4238], ["Ga", 0.6667, 0.6667, 0.4238], ["Ga", 0.8333, 1.0, 0.4238], ["Ga", 0.6667, 0.1667, 0.4238], ["Ga", 0.8333, 0.5, 0.4238], ["Ga", 0.0, 0.8333, 0.4238], ["Ga", 1.0, 0.3333, 0.4238], ["N", 0.0, 0.5, 0.4104], ["N", 0.1667, 0.8333, 0.4104], ["N", 0.0, 0.0, 0.4104], ["N", 0.1667, 0.3333, 0.4104], ["N", 0.3333, 0.6667, 0.4104], ["N", 0.3333, 0.1667, 0.4104], ["N", 0.5, 0.5, 0.4104], ["N", 0.6667, 0.8333, 0.4104], ["N", 0.5, 0.0, 0.4104], ["N", 0.6667, 0.3333, 0.4104], ["N", 0.8333, 0.6667, 0.4104], ["N", 0.8333, 0.1667, 0.4104], ["Ga", 0.0, 0.5, 0.3695], ["Ga", 0.1667, 0.8333, 0.3695], ["Ga", 0.0, 0.0, 0.3695], ["Ga", 0.1667, 0.3333, 0.3695], ["Ga", 0.3333, 0.6667, 0.3695], ["Ga", 0.3333, 0.1667, 0.3695], ["Ga", 0.5, 0.5, 0.3695], ["Ga", 0.6667, 0.8333, 0.3695], ["Ga", 0.5, 0.0, 0.3695], ["Ga", 0.6667, 0.3333, 0.3695], ["Ga", 0.8333, 0.6667, 0.3695], ["Ga", 0.8333, 0.1667, 0.3695], ["N", 0.1667, 0.6667, 0.3561], ["N", 0.3333, 1.0, 0.3561], ["N", 0.1667, 0.1667, 0.3561], ["N", 0.3333, 0.5, 0.3561], ["N", 0.5, 0.8333, 0.3561], ["N", 0.5, 0.3333, 0.3561], ["N", 0.6667, 0.6667, 0.3561], ["N", 0.8333, 1.0, 0.3561], ["N", 0.6667, 0.1667, 0.3561], ["N", 0.8333, 0.5, 0.3561], ["N", 0.0, 0.8333, 0.3561], ["N", 1.0, 0.3333, 0.3561], ["H", 0.3333, 1.0, 0.3347], ["H", 0.1667, 0.1667, 0.3347], ["H", 0.3333, 0.5, 0.3347], ["H", 0.5, 0.8333, 0.3347], ["H", 0.6667, 0.6667, 0.3347], ["H", 0.6667, 0.1667, 0.3347], ["H", 0.8333, 0.5, 0.3347], ["H", 0.0, 0.8333, 0.3347], ["H", 1.0, 0.3333, 0.3347], ["Ga", 0.9981, 0.4983, 0.9995], ["Ga", 0.1682, 0.8314, 0.0069], ["Ga", 0.0008, 0.0016, 0.9967], ["Ga", 0.1663, 0.3305, 0.0003], ["Ga", 0.3347, 0.6659, 0.0016], ["Ga", 0.3334, 0.1634, 0.0021], ["Ga", 0.4963, 0.4919, 0.0027], ["Ga", 0.6684, 0.8332, 0.0021], ["Ga", 0.5075, 0.9984, 0.998], ["Ga", 0.6691, 0.3291, 0.9975], ["Ga", 0.8316, 0.6625, 0.9989], ["Ga", 0.8392, 0.1675, 0.9996], ["N", 0.1651, 0.6638, 0.0144], ["N", 0.3379, 0.9968, 0.0131], ["N", 0.1641, 0.1623, 0.0137], ["N", 0.3322, 0.497, 0.0142], ["N", 0.5012, 0.8323, 0.0142], ["N", 0.5031, 0.328, 0.0139], ["N", 0.6668, 0.6625, 0.0139], ["N", 0.8376, 0.9987, 0.0132], ["N", 0.6697, 0.1661, 0.0129], ["N", 0.8314, 0.4979, 0.0126], ["N", 0.9991, 0.8326, 0.0113], ["N", 0.0035, 0.3362, 0.0137], ["Ga", 0.166, 0.6643, 0.0554], ["Ga", 0.3362, 0.0011, 0.0549], ["Ga", 0.1655, 0.166, 0.0543], ["Ga", 0.3328, 0.4991, 0.0548], ["Ga", 0.5004, 0.8339, 0.0546], ["Ga", 0.5017, 0.3329, 0.0546], ["Ga", 0.6669, 0.6662, 0.0546], ["Ga", 0.8346, 0.0007, 0.0541], ["Ga", 0.6674, 0.1671, 0.0536], ["Ga", 0.8325, 0.4991, 0.0537], ["Ga", 0.9978, 0.8337, 0.0543], ["Ga", 0.0004, 0.3336, 0.0542], ["N", 0.0, 0.5, 0.0677], ["N", 0.1667, 0.8333, 0.0677], ["N", 0.0, 0.0, 0.0677], ["N", 0.1667, 0.3333, 0.0677], ["N", 0.3333, 0.6667, 0.0677], ["N", 0.3333, 0.1667, 0.0677], ["N", 0.5, 0.5, 0.0677], ["N", 0.6667, 0.8333, 0.0677], ["N", 0.5, 0.0, 0.0677], ["N", 0.6667, 0.3333, 0.0677], ["N", 0.8333, 0.6667, 0.0677], ["N", 0.8333, 0.1667, 0.0677], ["Ga", 0.0, 0.5, 0.1086], ["Ga", 0.1667, 0.8333, 0.1086], ["Ga", 0.0, 0.0, 0.1086], ["Ga", 0.1667, 0.3333, 0.1086], ["Ga", 0.3333, 0.6667, 0.1086], ["Ga", 0.3333, 0.1667, 0.1086], ["Ga", 0.5, 0.5, 0.1086], ["Ga", 0.6667, 0.8333, 0.1086], ["Ga", 0.5, 0.0, 0.1086], ["Ga", 0.6667, 0.3333, 0.1086], ["Ga", 0.8333, 0.6667, 0.1086], ["Ga", 0.8333, 0.1667, 0.1086], ["N", 0.1667, 0.6667, 0.122], ["N", 0.3333, 1.0, 0.122], ["N", 0.1667, 0.1667, 0.122], ["N", 0.3333, 0.5, 0.122], ["N", 0.5, 0.8333, 0.122], ["N", 0.5, 0.3333, 0.122], ["N", 0.6667, 0.6667, 0.122], ["N", 0.8333, 1.0, 0.122], ["N", 0.6667, 0.1667, 0.122], ["N", 0.8333, 0.5, 0.122], ["N", 0.0, 0.8333, 0.122], ["N", 1.0, 0.3333, 0.122], ["Ga", 0.1667, 0.6667, 0.1629], ["Ga", 0.3333, 1.0, 0.1629], ["Ga", 0.1667, 0.1667, 0.1629], ["Ga", 0.3333, 0.5, 0.1629], ["Ga", 0.5, 0.8333, 0.1629], ["Ga", 0.5, 0.3333, 0.1629], ["Ga", 0.6667, 0.6667, 0.1629], ["Ga", 0.8333, 1.0, 0.1629], ["Ga", 0.6667, 0.1667, 0.1629], ["Ga", 0.8333, 0.5, 0.1629], ["Ga", 0.0, 0.8333, 0.1629], ["Ga", 1.0, 0.3333, 0.1629], ["N", 0.0, 0.5, 0.1763], ["N", 0.1667, 0.8333, 0.1763], ["N", 0.0, 0.0, 0.1763], ["N", 0.1667, 0.3333, 0.1763], ["N", 0.3333, 0.6667, 0.1763], ["N", 0.3333, 0.1667, 0.1763], ["N", 0.5, 0.5, 0.1763], ["N", 0.6667, 0.8333, 0.1763], ["N", 0.5, 0.0, 0.1763], ["N", 0.6667, 0.3333, 0.1763], ["N", 0.8333, 0.6667, 0.1763], ["N", 0.8333, 0.1667, 0.1763], ["Ga", 0.0, 0.5, 0.2172], ["Ga", 0.1667, 0.8333, 0.2172], ["Ga", 0.0, 0.0, 0.2172], ["Ga", 0.1667, 0.3333, 0.2172], ["Ga", 0.3333, 0.6667, 0.2172], ["Ga", 0.3333, 0.1667, 0.2172], ["Ga", 0.5, 0.5, 0.2172], ["Ga", 0.6667, 0.8333, 0.2172], ["Ga", 0.5, 0.0, 0.2172], ["Ga", 0.6667, 0.3333, 0.2172], ["Ga", 0.8333, 0.6667, 0.2172], ["Ga", 0.8333, 0.1667, 0.2172], ["N", 0.1667, 0.6667, 0.2306], ["N", 0.3333, 1.0, 0.2306], ["N", 0.1667, 0.1667, 0.2306], ["N", 0.3333, 0.5, 0.2306], ["N", 0.5, 0.8333, 0.2306], ["N", 0.5, 0.3333, 0.2306], ["N", 0.6667, 0.6667, 0.2306], ["N", 0.8333, 1.0, 0.2306], ["N", 0.6667, 0.1667, 0.2306], ["N", 0.8333, 0.5, 0.2306], ["N", 0.0, 0.8333, 0.2306], ["N", 1.0, 0.3333, 0.2306], ["H", 0.3333, 1.0, 0.2519], ["H", 0.1667, 0.1667, 0.2519], ["H", 0.3333, 0.5, 0.2519], ["H", 0.5, 0.8333, 0.2519], ["H", 0.6667, 0.6667, 0.2519], ["H", 0.6667, 0.1667, 0.2519], ["H", 0.8333, 0.5, 0.2519], ["H", 0.0, 0.8333, 0.2519], ["H", 1.0, 0.3333, 0.2519], ["O", 0.8941, 0.5538, 0.773], ["Y", 0.6774, 0.7334, 0.8101], ["Y", 0.2299, 0.7948, 0.8836], ["O", 0.9667, 0.0077, 0.6225], ["O", 0.8758, 0.2246, 0.6841], ["O", 0.9593, 0.095, 0.7249], ["O", 0.0808, 0.1142, 0.8506], ["O", 0.4686, 0.2254, 0.8471], ["O", 0.4886, 0.2317, 0.7647], ["O", 0.4376, 0.8803, 0.6709], ["O", 0.7472, 0.818, 0.7685], ["Y", 0.9282, 0.5634, 0.8204], ["O", 0.9088, 0.1412, 0.8028], ["Y", 0.3213, 0.0053, 0.7554], ["O", 0.3693, 0.8548, 0.7347], ["O", 0.1081, 0.7355, 0.8446], ["O", 0.5426, 0.8512, 0.8047], ["O", 0.3414, 0.1079, 0.713], ["O", 0.8968, 0.7634, 0.811], ["Y", 0.4847, 0.3198, 0.9359], ["Y", 0.3564, 0.0239, 0.6559], ["O", 0.8056, 0.6755, 0.7143], ["O", 0.3223, 0.1639, 0.9643], ["O", 0.1715, 0.2494, 0.6785], ["Al", 0.3218, 0.5477, 0.8772], ["Y", 0.9099, 0.7634, 0.7625], ["O", 0.8398, 0.2219, 0.6261], ["Y", 0.2956, 0.7228, 0.8141], ["O", 0.7198, 0.4907, 0.8428], ["Y", 0.2817, 0.1963, 0.8704], ["O", 0.5067, 0.4882, 0.9636], ["O", 0.8892, 0.7617, 0.8935], ["O", 0.72, 0.972, 0.911], ["Y", 0.5016, 0.3271, 0.7152], ["O", 0.0439, 0.6454, 0.722], ["O", 0.7361, 0.3862, 0.7151], ["Al", 0.514, 0.3334, 0.6376], ["Y", 0.5912, 0.8982, 0.8696], ["O", 0.5319, 0.9944, 0.9605], ["O", 0.2311, 0.5417, 0.6915], ["O", 0.859, 0.9462, 0.6716], ["O", 0.525, 0.5199, 0.8024], ["O", 0.3358, 0.6289, 0.7698], ["O", 0.2149, 0.812, 0.7838], ["Al", 0.8725, 0.5618, 0.7078], ["O", 0.0005, 0.5165, 0.9614], ["O", 0.1755, 0.3215, 0.9615], ["O", 0.6113, 0.788, 0.7145], ["O", 0.7049, 0.7907, 0.8549], ["Y", 0.5346, 0.8218, 0.7554], ["O", 0.0245, 0.0156, 0.9571], ["Al", 0.6223, 0.6339, 0.7121], ["O", 0.653, 0.8586, 0.626], ["Y", 0.1666, 0.4963, 0.9388], ["Y", 0.6505, 0.5885, 0.8764], ["O", 0.5395, 0.5148, 0.74], ["O", 0.6493, 0.4127, 0.9035], ["O", 0.1572, 0.8936, 0.6813], ["Y", 0.0445, 0.1418, 0.7686], ["O", 0.0598, 0.585, 0.9044], ["O", 0.336, 0.6171, 0.9108], ["Y", 0.3628, 0.4481, 0.7693], ["Y", 0.0839, 0.3376, 0.7119], ["Y", 0.7697, 0.3121, 0.7566], ["O", 0.9039, 0.5438, 0.6712], ["Y", 0.8473, 0.8833, 0.9234], ["O", 0.369, 0.6755, 0.6272], ["O", 0.9888, 0.364, 0.7497], ["O", 0.911, 0.393, 0.8506], ["O", 0.1688, 0.8397, 0.6261], ["O", 0.3624, 0.7056, 0.8579], ["O", 0.5348, 0.2538, 0.6685], ["O", 0.2022, 0.2924, 0.7978], ["O", 0.364, 0.1786, 0.6246], ["O", 0.4484, 0.914, 0.9007], ["Y", 0.4908, 0.8056, 0.9344], ["O", 0.6671, 0.8082, 0.9639], ["Y", 0.334, 0.4818, 0.6585], ["Y", 0.6968, 0.0814, 0.8047], ["O", 0.6307, 0.683, 0.918], ["Y", 0.0024, 0.8793, 0.8533], ["Al", 0.9948, 0.4324, 0.8826], ["O", 0.2202, 0.2856, 0.738], ["Y", 0.717, 0.1481, 0.9347], ["O", 0.1966, 0.9703, 0.8787], ["Al", 0.4901, 0.8472, 0.6384], ["Y", 0.6846, 0.2919, 0.8637], ["Y", 0.1308, 0.0637, 0.707], ["Al", 0.6431, 0.6458, 0.9525], ["O", 0.2722, 0.2302, 0.9162], ["O", 0.8238, 0.7274, 0.6265], ["O", 0.3205, 0.6654, 0.964], ["Y", 0.7668, 0.3192, 0.6611], ["O", 0.6648, 0.091, 0.8499], ["Y", 0.1123, 0.5918, 0.7622], ["O", 0.481, 0.466, 0.6262], ["O", 0.6721, 0.3252, 0.958], ["O", 0.6755, 0.3692, 0.6231], ["Y", 0.9946, 0.7518, 0.654], ["Al", 0.8102, 0.8737, 0.6383], ["Y", 0.5474, 0.339, 0.8083], ["O", 0.1075, 0.5197, 0.8078], ["O", 0.1411, 0.4134, 0.8756], ["Y", 0.8584, 0.5194, 0.9291], ["O", 0.866, 0.1751, 0.9625], ["O", 0.4198, 0.4669, 0.8709], ["Y", 0.0646, 0.3, 0.8294], ["O", 0.8088, 0.6604, 0.9591], ["O", 0.1642, 0.3572, 0.6258], ["O", 0.518, 0.5087, 0.6853], ["O", 0.6781, 0.0675, 0.7532], ["O", 0.8479, 0.3279, 0.9052], ["Al", 0.1815, 0.1731, 0.948], ["Y", 0.7636, 0.0108, 0.7071], ["Y", 0.2561, 0.7486, 0.699], ["O", 0.4887, 0.9911, 0.6228], ["O", 0.0992, 0.9752, 0.7525], ["O", 0.7178, 0.2902, 0.8019], ["Y", 0.9948, 0.1836, 0.649]]}, "structure_after_r2scan": {"lattice_angstrom": [[9.567, 5.524, 0.0], [-9.567, 5.524, 0.0], [0.0, 0.0, 47.824]], "sites_fractional": [["Ga", 0.0003, 0.5025, 0.5802], ["Ga", 0.1668, 0.8383, 0.5883], ["Ga", 0.9977, 0.0052, 0.585], ["Ga", 0.1682, 0.3394, 0.5881], ["Ga", 0.3354, 0.6662, 0.5888], ["Ga", 0.3342, 0.1697, 0.5871], ["Ga", 0.4962, 0.4983, 0.5881], ["Ga", 0.6602, 0.8391, 0.5857], ["Ga", 0.4968, 0.0055, 0.5854], ["Ga", 0.6678, 0.3389, 0.5859], ["Ga", 0.8294, 0.6783, 0.5883], ["Ga", 0.829, 0.1746, 0.5888], ["N", 0.1696, 0.6703, 0.5745], ["N", 0.329, 0.0021, 0.5728], ["N", 0.1677, 0.1719, 0.5739], ["N", 0.3336, 0.5026, 0.5735], ["N", 0.4946, 0.8354, 0.5728], ["N", 0.5003, 0.3363, 0.5726], ["N", 0.6612, 0.6697, 0.5741], ["N", 0.8281, 0.0064, 0.5731], ["N", 0.6654, 0.1719, 0.5729], ["N", 0.8358, 0.5114, 0.574], ["N", 0.9991, 0.8368, 0.5734], ["N", 0.9992, 0.3352, 0.5728], ["Ga", 0.1697, 0.6693, 0.5325], ["Ga", 0.3327, 0.0006, 0.5325], ["Ga", 0.1677, 0.1679, 0.5329], ["Ga", 0.3337, 0.5004, 0.533], ["Ga", 0.4992, 0.8333, 0.5324], ["Ga", 0.4993, 0.3336, 0.5325], ["Ga", 0.6653, 0.6665, 0.533], ["Ga", 0.8322, 0.0011, 0.5326], ["Ga", 0.6669, 0.167, 0.5325], ["Ga", 0.8321, 0.5018, 0.5321], ["Ga", 0.0001, 0.8335, 0.5328], ["Ga", 0.0, 0.3314, 0.532], ["N", 0.0, 0.5, 0.519], ["N", 0.1667, 0.8333, 0.519], ["N", 0.0, 0.0, 0.519], ["N", 0.1667, 0.3333, 0.519], ["N", 0.3333, 0.6667, 0.519], ["N", 0.3333, 0.1667, 0.519], ["N", 0.5, 0.5, 0.519], ["N", 0.6667, 0.8333, 0.519], ["N", 0.5, 0.0, 0.519], ["N", 0.6667, 0.3333, 0.519], ["N", 0.8333, 0.6667, 0.519], ["N", 0.8333, 0.1667, 0.519], ["Ga", 0.0, 0.5, 0.4781], ["Ga", 0.1667, 0.8333, 0.4781], ["Ga", 0.0, 0.0, 0.4781], ["Ga", 0.1667, 0.3333, 0.4781], ["Ga", 0.3333, 0.6667, 0.4781], ["Ga", 0.3333, 0.1667, 0.4781], ["Ga", 0.5, 0.5, 0.4781], ["Ga", 0.6667, 0.8333, 0.4781], ["Ga", 0.5, 0.0, 0.4781], ["Ga", 0.6667, 0.3333, 0.4781], ["Ga", 0.8333, 0.6667, 0.4781], ["Ga", 0.8333, 0.1667, 0.4781], ["N", 0.1667, 0.6667, 0.4647], ["N", 0.3333, 1.0, 0.4647], ["N", 0.1667, 0.1667, 0.4647], ["N", 0.3333, 0.5, 0.4647], ["N", 0.5, 0.8333, 0.4647], ["N", 0.5, 0.3333, 0.4647], ["N", 0.6667, 0.6667, 0.4647], ["N", 0.8333, 1.0, 0.4647], ["N", 0.6667, 0.1667, 0.4647], ["N", 0.8333, 0.5, 0.4647], ["N", 0.0, 0.8333, 0.4647], ["N", 1.0, 0.3333, 0.4647], ["Ga", 0.1667, 0.6667, 0.4238], ["Ga", 0.3333, 1.0, 0.4238], ["Ga", 0.1667, 0.1667, 0.4238], ["Ga", 0.3333, 0.5, 0.4238], ["Ga", 0.5, 0.8333, 0.4238], ["Ga", 0.5, 0.3333, 0.4238], ["Ga", 0.6667, 0.6667, 0.4238], ["Ga", 0.8333, 1.0, 0.4238], ["Ga", 0.6667, 0.1667, 0.4238], ["Ga", 0.8333, 0.5, 0.4238], ["Ga", 0.0, 0.8333, 0.4238], ["Ga", 1.0, 0.3333, 0.4238], ["N", 0.0, 0.5, 0.4104], ["N", 0.1667, 0.8333, 0.4104], ["N", 0.0, 0.0, 0.4104], ["N", 0.1667, 0.3333, 0.4104], ["N", 0.3333, 0.6667, 0.4104], ["N", 0.3333, 0.1667, 0.4104], ["N", 0.5, 0.5, 0.4104], ["N", 0.6667, 0.8333, 0.4104], ["N", 0.5, 0.0, 0.4104], ["N", 0.6667, 0.3333, 0.4104], ["N", 0.8333, 0.6667, 0.4104], ["N", 0.8333, 0.1667, 0.4104], ["Ga", 0.0, 0.5, 0.3695], ["Ga", 0.1667, 0.8333, 0.3695], ["Ga", 0.0, 0.0, 0.3695], ["Ga", 0.1667, 0.3333, 0.3695], ["Ga", 0.3333, 0.6667, 0.3695], ["Ga", 0.3333, 0.1667, 0.3695], ["Ga", 0.5, 0.5, 0.3695], ["Ga", 0.6667, 0.8333, 0.3695], ["Ga", 0.5, 0.0, 0.3695], ["Ga", 0.6667, 0.3333, 0.3695], ["Ga", 0.8333, 0.6667, 0.3695], ["Ga", 0.8333, 0.1667, 0.3695], ["N", 0.1667, 0.6667, 0.3561], ["N", 0.3333, 1.0, 0.3561], ["N", 0.1667, 0.1667, 0.3561], ["N", 0.3333, 0.5, 0.3561], ["N", 0.5, 0.8333, 0.3561], ["N", 0.5, 0.3333, 0.3561], ["N", 0.6667, 0.6667, 0.3561], ["N", 0.8333, 1.0, 0.3561], ["N", 0.6667, 0.1667, 0.3561], ["N", 0.8333, 0.5, 0.3561], ["N", 0.0, 0.8333, 0.3561], ["N", 1.0, 0.3333, 0.3561], ["H", 0.3333, 1.0, 0.3347], ["H", 0.1667, 0.1667, 0.3347], ["H", 0.3333, 0.5, 0.3347], ["H", 0.5, 0.8333, 0.3347], ["H", 0.6667, 0.6667, 0.3347], ["H", 0.6667, 0.1667, 0.3347], ["H", 0.8333, 0.5, 0.3347], ["H", 0.0, 0.8333, 0.3347], ["H", 1.0, 0.3333, 0.3347], ["Ga", 0.9983, 0.4963, 0.9992], ["Ga", 0.1688, 0.8306, 0.0064], ["Ga", 0.0011, 0.0001, 0.9965], ["Ga", 0.1668, 0.3287, 0.0001], ["Ga", 0.3344, 0.6645, 0.0012], ["Ga", 0.3345, 0.1628, 0.0016], ["Ga", 0.4972, 0.4915, 0.0024], ["Ga", 0.6687, 0.8315, 0.0015], ["Ga", 0.5078, 0.9966, 0.9977], ["Ga", 0.6684, 0.3272, 0.997], ["Ga", 0.8327, 0.6605, 0.9989], ["Ga", 0.8388, 0.1658, 0.9991], ["N", 0.165, 0.6628, 0.0143], ["N", 0.3385, 0.9961, 0.013], ["N", 0.1649, 0.1609, 0.0136], ["N", 0.3327, 0.4958, 0.014], ["N", 0.5016, 0.8305, 0.014], ["N", 0.5036, 0.3277, 0.0137], ["N", 0.6679, 0.6615, 0.0139], ["N", 0.8377, 0.9973, 0.013], ["N", 0.6697, 0.1647, 0.0128], ["N", 0.8317, 0.4957, 0.0126], ["N", 0.9996, 0.8316, 0.0115], ["N", 0.0037, 0.334, 0.0135], ["Ga", 0.166, 0.6642, 0.0551], ["Ga", 0.3363, 0.0011, 0.0546], ["Ga", 0.1655, 0.1659, 0.0541], ["Ga", 0.3328, 0.499, 0.0545], ["Ga", 0.5005, 0.8338, 0.0543], ["Ga", 0.5018, 0.3328, 0.0543], ["Ga", 0.6669, 0.6662, 0.0544], ["Ga", 0.8345, 0.0005, 0.0537], ["Ga", 0.6674, 0.167, 0.0533], ["Ga", 0.8323, 0.4987, 0.0535], ["Ga", 0.9978, 0.8336, 0.0541], ["Ga", 0.0003, 0.3333, 0.0539], ["N", 0.0, 0.5, 0.0677], ["N", 0.1667, 0.8333, 0.0677], ["N", 0.0, 0.0, 0.0677], ["N", 0.1667, 0.3333, 0.0677], ["N", 0.3333, 0.6667, 0.0677], ["N", 0.3333, 0.1667, 0.0677], ["N", 0.5, 0.5, 0.0677], ["N", 0.6667, 0.8333, 0.0677], ["N", 0.5, 0.0, 0.0677], ["N", 0.6667, 0.3333, 0.0677], ["N", 0.8333, 0.6667, 0.0677], ["N", 0.8333, 0.1667, 0.0677], ["Ga", 0.0, 0.5, 0.1086], ["Ga", 0.1667, 0.8333, 0.1086], ["Ga", 0.0, 0.0, 0.1086], ["Ga", 0.1667, 0.3333, 0.1086], ["Ga", 0.3333, 0.6667, 0.1086], ["Ga", 0.3333, 0.1667, 0.1086], ["Ga", 0.5, 0.5, 0.1086], ["Ga", 0.6667, 0.8333, 0.1086], ["Ga", 0.5, 0.0, 0.1086], ["Ga", 0.6667, 0.3333, 0.1086], ["Ga", 0.8333, 0.6667, 0.1086], ["Ga", 0.8333, 0.1667, 0.1086], ["N", 0.1667, 0.6667, 0.122], ["N", 0.3333, 1.0, 0.122], ["N", 0.1667, 0.1667, 0.122], ["N", 0.3333, 0.5, 0.122], ["N", 0.5, 0.8333, 0.122], ["N", 0.5, 0.3333, 0.122], ["N", 0.6667, 0.6667, 0.122], ["N", 0.8333, 1.0, 0.122], ["N", 0.6667, 0.1667, 0.122], ["N", 0.8333, 0.5, 0.122], ["N", 0.0, 0.8333, 0.122], ["N", 1.0, 0.3333, 0.122], ["Ga", 0.1667, 0.6667, 0.1629], ["Ga", 0.3333, 1.0, 0.1629], ["Ga", 0.1667, 0.1667, 0.1629], ["Ga", 0.3333, 0.5, 0.1629], ["Ga", 0.5, 0.8333, 0.1629], ["Ga", 0.5, 0.3333, 0.1629], ["Ga", 0.6667, 0.6667, 0.1629], ["Ga", 0.8333, 1.0, 0.1629], ["Ga", 0.6667, 0.1667, 0.1629], ["Ga", 0.8333, 0.5, 0.1629], ["Ga", 0.0, 0.8333, 0.1629], ["Ga", 1.0, 0.3333, 0.1629], ["N", 0.0, 0.5, 0.1763], ["N", 0.1667, 0.8333, 0.1763], ["N", 0.0, 0.0, 0.1763], ["N", 0.1667, 0.3333, 0.1763], ["N", 0.3333, 0.6667, 0.1763], ["N", 0.3333, 0.1667, 0.1763], ["N", 0.5, 0.5, 0.1763], ["N", 0.6667, 0.8333, 0.1763], ["N", 0.5, 0.0, 0.1763], ["N", 0.6667, 0.3333, 0.1763], ["N", 0.8333, 0.6667, 0.1763], ["N", 0.8333, 0.1667, 0.1763], ["Ga", 0.0, 0.5, 0.2172], ["Ga", 0.1667, 0.8333, 0.2172], ["Ga", 0.0, 0.0, 0.2172], ["Ga", 0.1667, 0.3333, 0.2172], ["Ga", 0.3333, 0.6667, 0.2172], ["Ga", 0.3333, 0.1667, 0.2172], ["Ga", 0.5, 0.5, 0.2172], ["Ga", 0.6667, 0.8333, 0.2172], ["Ga", 0.5, 0.0, 0.2172], ["Ga", 0.6667, 0.3333, 0.2172], ["Ga", 0.8333, 0.6667, 0.2172], ["Ga", 0.8333, 0.1667, 0.2172], ["N", 0.1667, 0.6667, 0.2306], ["N", 0.3333, 1.0, 0.2306], ["N", 0.1667, 0.1667, 0.2306], ["N", 0.3333, 0.5, 0.2306], ["N", 0.5, 0.8333, 0.2306], ["N", 0.5, 0.3333, 0.2306], ["N", 0.6667, 0.6667, 0.2306], ["N", 0.8333, 1.0, 0.2306], ["N", 0.6667, 0.1667, 0.2306], ["N", 0.8333, 0.5, 0.2306], ["N", 0.0, 0.8333, 0.2306], ["N", 1.0, 0.3333, 0.2306], ["H", 0.3333, 1.0, 0.2519], ["H", 0.1667, 0.1667, 0.2519], ["H", 0.3333, 0.5, 0.2519], ["H", 0.5, 0.8333, 0.2519], ["H", 0.6667, 0.6667, 0.2519], ["H", 0.6667, 0.1667, 0.2519], ["H", 0.8333, 0.5, 0.2519], ["H", 0.0, 0.8333, 0.2519], ["H", 1.0, 0.3333, 0.2519], ["O", 0.8952, 0.5472, 0.7726], ["Y", 0.6775, 0.7269, 0.8093], ["Y", 0.2264, 0.7875, 0.8832], ["O", 0.9652, 0.0046, 0.6223], ["O", 0.8769, 0.2192, 0.6842], ["O", 0.9612, 0.0904, 0.7248], ["O", 0.0854, 0.1113, 0.8495], ["O", 0.4697, 0.2207, 0.8461], ["O", 0.4868, 0.2273, 0.7637], ["O", 0.4365, 0.8763, 0.6709], ["O", 0.7494, 0.8131, 0.7678], ["Y", 0.9296, 0.5582, 0.82], ["O", 0.9095, 0.1354, 0.8025], ["Y", 0.3226, 0.9983, 0.7547], ["O", 0.3657, 0.8434, 0.7341], ["O", 0.1097, 0.7307, 0.8441], ["O", 0.5423, 0.8439, 0.8039], ["O", 0.3441, 0.1004, 0.7119], ["O", 0.8978, 0.7574, 0.8105], ["Y", 0.4842, 0.3219, 0.9346], ["Y", 0.358, 0.0234, 0.6575], ["O", 0.806, 0.6693, 0.7136], ["O", 0.3256, 0.1646, 0.9639], ["O", 0.1725, 0.2451, 0.6782], ["Al", 0.3231, 0.5401, 0.8773], ["Y", 0.9108, 0.7574, 0.7621], ["O", 0.8411, 0.2193, 0.626], ["Y", 0.2974, 0.7167, 0.8137], ["O", 0.7204, 0.484, 0.842], ["Y", 0.2847, 0.1939, 0.8696], ["O", 0.5094, 0.4882, 0.9635], ["O", 0.8948, 0.7672, 0.891], ["O", 0.715, 0.9632, 0.9107], ["Y", 0.5036, 0.3208, 0.7154], ["O", 0.0441, 0.638, 0.7216], ["O", 0.7393, 0.3811, 0.7149], ["Al", 0.5163, 0.3325, 0.6383], ["Y", 0.5863, 0.8905, 0.8691], ["O", 0.5305, 0.9883, 0.9604], ["O", 0.2297, 0.5347, 0.691], ["O", 0.8603, 0.9402, 0.6716], ["O", 0.5282, 0.5139, 0.8009], ["O", 0.3365, 0.6212, 0.7698], ["O", 0.2186, 0.8071, 0.7834], ["Al", 0.8734, 0.5561, 0.7075], ["O", 0.001, 0.5107, 0.9613], ["O", 0.1755, 0.3174, 0.9615], ["O", 0.6118, 0.7823, 0.7137], ["O", 0.6912, 0.7784, 0.8542], ["Y", 0.5329, 0.8136, 0.7548], ["O", 0.0252, 0.012, 0.9569], ["Al", 0.6231, 0.6284, 0.7112], ["O", 0.6529, 0.8572, 0.6259], ["Y", 0.1663, 0.4908, 0.9383], ["Y", 0.6541, 0.5843, 0.8754], ["O", 0.5384, 0.5103, 0.7389], ["O", 0.6507, 0.405, 0.9028], ["O", 0.1566, 0.8891, 0.6816], ["Y", 0.0451, 0.1352, 0.7685], ["O", 0.0579, 0.5762, 0.9042], ["O", 0.3401, 0.6074, 0.9111], ["Y", 0.363, 0.4405, 0.7686], ["Y", 0.0849, 0.3316, 0.7118], ["Y", 0.7752, 0.3078, 0.7564], ["O", 0.9045, 0.54, 0.6708], ["Y", 0.8493, 0.8802, 0.9217], ["O", 0.3686, 0.6735, 0.627], ["O", 0.9935, 0.3583, 0.7499], ["O", 0.9119, 0.3871, 0.8504], ["O", 0.164, 0.8346, 0.6263], ["O", 0.359, 0.6961, 0.858], ["O", 0.5371, 0.2508, 0.6689], ["O", 0.2028, 0.2876, 0.7973], ["O", 0.366, 0.1769, 0.6251], ["O", 0.4436, 0.9029, 0.9006], ["Y", 0.4898, 0.7987, 0.9341], ["O", 0.6672, 0.8041, 0.9636], ["Y", 0.3338, 0.4754, 0.6587], ["Y", 0.697, 0.0734, 0.8042], ["O", 0.6392, 0.676, 0.9177], ["Y", 0.0125, 0.8786, 0.8514], ["Al", 0.9946, 0.4237, 0.8824], ["O", 0.2217, 0.2764, 0.7373], ["Y", 0.7122, 0.14, 0.9338], ["O", 0.2038, 0.9684, 0.8772], ["Al", 0.4889, 0.8447, 0.6385], ["Y", 0.6848, 0.2856, 0.8627], ["Y", 0.1334, 0.0605, 0.7072], ["Al", 0.6487, 0.6441, 0.9524], ["O", 0.2695, 0.2249, 0.9157], ["O", 0.8229, 0.7245, 0.6262], ["O", 0.3176, 0.6613, 0.9637], ["Y", 0.7676, 0.3151, 0.6615], ["O", 0.6625, 0.0834, 0.8492], ["Y", 0.1155, 0.5881, 0.762], ["O", 0.4814, 0.463, 0.6259], ["O", 0.6689, 0.3216, 0.9578], ["O", 0.6768, 0.3668, 0.6234], ["Y", 0.992, 0.7505, 0.6548], ["Al", 0.8094, 0.8701, 0.6383], ["Y", 0.5488, 0.3322, 0.8072], ["O", 0.1082, 0.5154, 0.8074], ["O", 0.142, 0.4064, 0.8755], ["Y", 0.8558, 0.5076, 0.9291], ["O", 0.8609, 0.1707, 0.9621], ["O", 0.4223, 0.4601, 0.8712], ["Y", 0.0654, 0.2957, 0.8286], ["O", 0.8118, 0.6549, 0.9594], ["O", 0.1637, 0.3534, 0.6257], ["O", 0.5198, 0.5022, 0.6844], ["O", 0.678, 0.0606, 0.7528], ["O", 0.8484, 0.3189, 0.905], ["Al", 0.1825, 0.1696, 0.9478], ["Y", 0.7654, 0.0057, 0.7073], ["Y", 0.2534, 0.7406, 0.6983], ["O", 0.4878, 0.9888, 0.6231], ["O", 0.1013, 0.969, 0.7521], ["O", 0.7179, 0.2821, 0.8015], ["Y", 0.9948, 0.1794, 0.6493]]}, "definitions": "The barrier for holes is the channel's valence edge less the insulator's, and that for electrons is the insulator's conduction edge less the channel's. By our own rule, the glass's valence edge passes over one filled level for every 20 anions, which in oxides usually puts it 0.2 to 0.7 eV under the highest, and with nitrogen can put it further. Its conduction edge passes over up to as many empty levels that are spread over fewer than ten atoms.", "run_times": ["r²SCAN and HSE06 on the channel's crystal (4 atoms): 11 s on 16 vCPUs (Intel Xeon).", "melt, quench and vibrations of the glass with PET-MAD, 6 runs (100 atoms): 1,628 to 1,835 s each on 4 vCPUs (AMD EPYC, Intel Xeon).", "r²SCAN relaxation of the glass in the DFT code, 6 runs (100 atoms): 88 to 340 s each on 16 vCPUs (AMD EPYC, Intel Xeon).", "levels of the glass in the DFT code, once with HSE06 and twice with dielectric-dependent PBE0, 6 runs (100 atoms): 212 to 380 s each on 16 vCPUs (AMD EPYC, Intel Xeon).", "melt and quench of the insulator on the channel with PET-MAD, 10 runs (287 atoms): 1,288 to 1,955 s each on 16 vCPUs (AMD EPYC).", "r²SCAN relaxation of the stack in the DFT code, 10 runs (377 atoms): 424 to 1,446 s each on 16 vCPUs (AMD EPYC, Intel Xeon)."]}